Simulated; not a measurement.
{"formula": "Pt2MnAl", "space_group": "P4/mmm", "property": "plasma frequency and Fermi velocity", "method": {"name": "r²SCAN", "program": "The DFT code and BoltzTraP2 26.3.1", "known_error": "In our tests on 28 metals, its plasma frequencies missed the measured ones by 13% in the median and were mostly too high, most of all in the magnets Fe and FeSn, at 1.7 and 2.6 times the measured."}, "notes": ["BoltzTraP2 interpolated the bands from 525 irreducible k-points. The sums over the Fermi surface are at 300 K, without spin–orbit coupling. The plasma frequency is Drude's, unscreened. All electrons are taken to have one mean free path λ, which isn't calculated. Correlations that make electrons heavier are left out.", "These are the figures of the magnetic order that is given, and can change much with that order.", "The remaining notes are on the crystal's structure and ground state.", "r²SCAN can give a metal moments that are too large, or that the real one lacks, and can choose the wrong order."], "structure": {"cell": {"a": 2.845, "c": 7.172}, "sites": [["Pt", "2g", 0, 0, 0.2649], ["Mn", "1c", 0.5, 0.5, 0], ["Al", "1d", 0.5, 0.5, 0.5]], "relaxed_in": "r²SCAN", "starting_structure": "a calculated one from the Alexandria database"}, "values": {"plasma_frequency_eV": 3.77, "rms_fermi_velocity_1e5_m_per_s": 6.36, "resistivity_times_mean_free_path_1e-16_ohm_m2": 23.8, "lowest_plasma_frequency_eV": 3.42, "highest_plasma_frequency_eV": 3.93, "resistivity_times_mean_free_path_along_best_axis_1e-16_ohm_m2": 22.5, "resistivity_times_mean_free_path_along_worst_axis_1e-16_ohm_m2": 26.8}, "ground_state": {"method": "r²SCAN", "program": "dft", "energy_above_hull_meV_per_atom": 4, "magnetic_order": "antiferromagnetic"}, "notes_on_the_results": {"notes": ["The plasma frequency is 3.93 eV in the ab plane and 3.42 along c, with a root mean square of 3.77. On their own k-mesh, these sums have 0.19 states per eV and atom at the Fermi level.", "The resistivity times λ is 22.5 × 10⁻¹⁶ Ω m² in the ab plane and 26.8 along c, with a harmonic mean of 23.8."]}, "run_times": {"this_property": ["r²SCAN single point with band energies, 5 runs (8 atoms, 800 k-points, spin-polarised): from 11 s (bands at 87 k-points) to 21 s (bands at 320 k-points) on 16 vCPUs (AMD EPYC), summing to 84 s.", "BoltzTraP2, band interpolation and Boltzmann transport, 3 runs (8 atoms, 6 bands): from 10 s (87 irreducible k-points) to 13 s (525 irreducible k-points) on 4 vCPUs (AMD EPYC), summing to 33 s.", "Together these used 25 vCPU-minutes."]}}